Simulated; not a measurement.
{"formula": "Zr2Pt2GaBi", "space_group": "I-42d", "property": "point defect", "of": {"defect": "Bi vacancy"}, "method": {"name": "r²SCAN supercell at one k-point, searched from several starting structures in PBEsol, corrected for its size, and set against HSE06's band edges", "program": "VASP 6.6.1, with our DFT code for the band edges and the permittivity, and pydefect 0.10.1 for the correction"}, "notes": ["The remaining notes are on the crystal's structure and ground state.", "In an intermetallic compound, boride, carbide or silicide of a transition metal, the gap in r²SCAN can be too wide as well as too narrow.", "With spin–orbit coupling a gap in r²SCAN is usually too narrow, so it needn't be nearer the real one than the gap without."], "caution": "Some of these results are doubtful; see the notes after them.", "structure": {"cell": {"a": 6.359, "c": 12.672}, "sites": [["Zr", "8c", 0, 0, 0.2442], ["Pt", "8d", 0.2343, 0.25, 0.125], ["Ga", "4a", 0, 0, 0], ["Bi", "4b", 0, 0, 0.5]], "relaxed_in": "r²SCAN", "starting_structure": "a calculated one from the Open Quantum Materials Database"}, "values": {"host_band_gap_eV": 1.25, "stable_charges": [1, 0, -1, -2, -3], "further_charges_may_be_stable": true, "transition_levels": [{"charges": "+1/0", "above_valence_band_eV": null, "below_conduction_band_eV": null}, {"charges": "0/-1", "above_valence_band_eV": 0.71, "below_conduction_band_eV": 0.54}, {"charges": "-1/-2", "above_valence_band_eV": 0.9, "below_conduction_band_eV": 0.35}, {"charges": "-2/-3", "above_valence_band_eV": 1.15, "below_conduction_band_eV": 0.1}], "formation_energy_with_fermi_level_at_valence_band_top_eV": {"+1": null, "0": 3.32, "-1": 4.03, "-2": 4.92, "-3": 6.08}, "formation_energy_with_fermi_level_in_mid_gap_eV": 3.32, "growth_for_these_energies": {"favours_the_defect": "most", "chemical_potentials_from_elements_at_0_K_eV": {"Bi": -0.32}, "in_equilibrium_with": ["solid ZrPt from the Materials Project", "solid ZrPtGa from the Materials Project"]}, "opposite_growth": {"chemical_potentials_from_elements_at_0_K_eV": {"Bi": 0.0}, "in_equilibrium_with": ["elemental Bi"], "adds_to_formation_energy_eV": 0.32}, "unpaired_electrons": {"+1": 0, "0": 1, "-1": null, "-2": null, "-3": 2}, "capture_of_a_carrier": {"charge_before": -1, "captures": "hole", "zero_phonon_line_eV": 0.71, "relaxation_energy_eV": 0.1, "mean_phonon_energy_meV": 19, "huang_rhys_factor": 5.2, "classical_barrier_to_nonradiative_capture_eV": 0.95, "emission_peak_if_radiative_eV": 0.61, "emission_width_at_300_K_eV": 0.17}}, "ground_state": {"method": "r²SCAN", "program": "our DFT code", "energy_above_hull_meV_per_atom": 0, "magnetic_order": "none"}, "notes_on_the_results": {"notes": ["Charges from +3 to −3 were calculated, in a supercell of 60 atoms whose images lie 11.9 Å apart. There, at one mean-value k-point, away from Γ, VASP relaxed 17 defect structures with PBEsol, and then, with r²SCAN, the best at each charge that the defect held. A relaxation stops, often at its first step in the second functional, once it is predicted to gain under 4 meV more in the first or 8 meV in the second, and that gain is counted. One that runs out of steps may have up to 50 meV left. The size correction (after Kumagai and Oba) uses a static permittivity of 22.", "Aligned by the mean electrostatic potential, HSE06's valence-band top lies 0.17 eV below r²SCAN's, and its conduction-band bottom 0.02 eV below r²SCAN's, whose gap is 1.09 eV with the supercell's settings. These values leave out spin–orbit coupling, which narrows the ground state's gap by 0.14 eV. Unless it is said below, a deep level stays put while those edges move, so its depth changes by that edge's shift.", "It isn't clear whether one of its orbitals shifts with a band edge from r²SCAN to HSE06, which leaves its donor level (between 0.71 and 1.06 eV below the conduction-band bottom) unsettled.", "At a charge of +1, its 4 nearest Pt (at first 2.81 Å away) move about 0.05 Å inwards, and its 6 nearest Zr (at first 3.18 to 3.24 Å away) move by under 0.05 Å on average. At a charge of 0, with one unpaired electron and 63% of the atoms' spin on eight Zr, its 4 nearest Pt (at first 2.81 Å away) move about 0.05 Å inwards, and its 6 nearest Zr (at first 3.18 to 3.24 Å away) move about 0.05 Å inwards. At a charge of −1, with two unpaired electrons, its 4 nearest Pt (at first 2.81 Å away) move about 0.05 Å inwards, and its 6 nearest Zr (at first 3.18 to 3.24 Å away) move about 0.1 Å inwards. At a charge of −2, with three unpaired electrons, its 4 nearest Pt (at first 2.81 Å away) move by under 0.05 Å on average, and its 6 nearest Zr (at first 3.18 to 3.24 Å away) move about 0.1 Å inwards. At a charge of −3, with two unpaired electrons, its 4 nearest Pt (at first 2.81 Å away) move by under 0.05 Å on average, and its 6 nearest Zr (at first 3.18 to 3.24 Å away) move about 0.1 Å inwards.", "At a charge of −1 the defect can capture a hole from the valence-band top, which frees 0.71 eV. The atoms then move, by 2.2 amu^½ Å in mass-weighted distance, and give 0.10 eV to phonons, so the emission peaks at 0.61 eV. By the forces that set off that motion, the phonons' mean energy is 19 meV, and so the Huang–Rhys factor is 5.2. That makes the band 0.10 eV wide at half its height in the cold, and 0.17 eV at 300 K. The two states' parabolas cross 0.95 eV up, which is the classical barrier to capture without light. Any error in HSE06's gap passes into these energies. Stiff modes rule the phonons' mean energy, so the Huang–Rhys factor is a lower bound. In our tests in GaN, this method's emission peaks were 0.15 to 0.9 eV too low.", "The spin isn't settled, since with no unpaired electrons the charge of −1 lies only about 0.01 eV higher than with two; and with one unpaired electron the charge of −2 lies only about 0.05 eV higher than with three. This method has missed carriers that trap themselves on low-spin Co in its oxides, so it may miss one on Pt here, and a level near a band edge may in truth be deeper. That near the conduction-band bottom, and at so high a charge, (−2/−3) may not lie in the gap at all, given the error of the correction for the cell's size.", "These numbers aren't settled, and are only for information. With the Fermi level at the valence-band top, the formation energy came out at 2.78 eV at a charge of +1. Counted from the valence-band top, the runs put the level (+1/0) at 0.53 eV.", "The charge −1 is stable by only 0.09 eV, which is within this method's error, so it may not be stable at all. Each charge's spin was chosen at a k-point that splits degenerate levels, and in PBEsol unless another came close there, so a higher one may be the true one."], "on_the_method": {"known_error": "This sort of defect wasn't checked systematically, but donors' levels deeper than 0.1 eV were 0.4 eV from measured ones on average, and anion vacancies' 0.6 eV; formation energies were 0.5 eV off for Schottky and Frenkel pairs, nearly all in halides, and a like calculation of neutral oxygen vacancies was 0.8 eV off."}}, "run_times": {"this_property": ["Our DFT code, r²SCAN single point (12 atoms, 32 k-points): 12 s on 4 vCPUs (AMD EPYC).", "Our DFT code, HSE06 single point with band energies (12 atoms, 75 k-points, bands at 1 k-point): 83 s on 16 vCPUs (AMD EPYC).", "Our DFT code, r²SCAN single point with band energies (12 atoms, 75 k-points, bands at 4 k-points): 15 s on 4 vCPUs (AMD EPYC).", "Our DFT code, r²SCAN DFPT Γ-point phonons, permittivity and Born charges with their ground state (12 atoms, 5×5×5 k-mesh, further k-points of its own for the field's response): 84 s on 16 vCPUs (AMD EPYC).", "pydefect, finite-size charge corrections, 22 runs: 2 to 3 s each on 4 vCPUs (AMD EPYC), summing to 57 s.", "Its runs, timed or not, include those on the perfect crystal, and any on an element, but not those behind its hull of competing phases."]}}